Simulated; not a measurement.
{"property": "migration barrier of a dopant or an impurity", "host": "ZrO2", "host_structure": "monoclinic", "guest": "V", "defect": "interstitial V", "charge": 5, "unpaired_electrons": 0, "choice_of_charge": "A rough first look in r²SCAN tried the charges +5, +4, +3 and +2. This one was taken as the lowest of those over part of the gap. It needn't be the stable one at a given Fermi level.", "definition": "The highest point of the lowest path that was found on which the guest can travel without end in at least one direction, counted from the defect's lowest form (a form is a relaxed local minimum), at a fixed charge and spin. As for diffusion in equilibrium, the path needn't pass through that form, though a guest that starts there has to get out of it first. The guest may take a host atom's site while that atom stays beside it (within 3.3 Å for the lowest form, unless the path has a lower one, and about 4.7 Å on the way, or 0.3 Å more in the larger cell). It leaves out the energy to form the defect, and any trapping at others.", "method": "Plane-wave PAW DFT in our DFT code, on the host's r²SCAN lattice, with the supercell fixed and all atoms free. Forms were relaxed from many starts and joined by climbing-image elastic bands, in r²SCAN at 420 eV, in 96 sites with one mean-value k-point. The search then went on from its low forms and hops in 240 sites with the Γ point. In all it took 157 relaxations and 133 bands in r²SCAN. r²SCAN's barrier is from single points on the deciding structures, at 520 eV with one mean-value k-point. HSE06's adds to each of those the change from r²SCAN to HSE06 in the 96-site cell, where both relaxed the forms and the bands. HSE06 had no search of its own. The barrier has no spin polarisation. Single points at 420 eV, with the searches' k-points, then tested the lowest form and the highest saddle against r²SCAN's triplet and, if that lay under 2.5 eV above, against a start with opposite spins. Warnings about magnetism can come from those. A charged cell has a uniform background, and no correction, which would nearly cancel in a barrier. There is no zero-point, thermal, spin–orbit or added dispersion term.", "known_errors": "Against measured barriers of interstitials, r²SCAN missed 13 in covalent semiconductors, mostly silicon, by 0.11 eV on average (at worst 0.75 too low); 5 of H, Li and He in TiO₂, SnO₂ and In₂O₃ by 0.42 eV on average (at worst 1.15 too low); and 10 loosely measured ones, most in nitrides, by 0.43 eV on average (at worst 1.15 too low). HSE06 did about as well. None was of a halogen or in HfO₂, ZrO₂ or Al₂O₃, and a measured barrier can include trapping or be along a harder direction. The search can miss a lower form or path. A second one, with other random starts and twice the effort, moved 3 of 97 barriers by over 0.1 eV. VASP, on the same structures, came within 0.02 eV of 18 r²SCAN barriers of closed-shell defects in hosts with a gap, on average, and 0.11 at worst.", "migration_barrier_eV": {"r2SCAN": 2.22, "HSE06": 2.16}, "r2SCAN_barrier_is_for_travel": "along [1 0 1]", "directions": {"about": "These are r²SCAN's as relaxed, and those by extent count from form A. Directions and planes are in the conventional cell, and stand for their equivalents, which together may span more dimensions than one path does. All but the lowest had a lighter search, and so are upper bounds.", "r2SCAN_barriers_by_extent_of_travel_eV": {"along [1 0 1]": 2.22, "in all three dimensions": 2.67}}, "path": {"about": "Structures and energies here are r²SCAN's as relaxed, before the final single points, and energies count from form A. A letter stands for all of a form's copies by symmetry, and a hop may be taken either way. Up to five of the lowest forms are listed, with those on the path. Other atoms than those named may lie well off their sites.", "forms": {"A": {"r2SCAN_energy_eV": 0.0, "is": "V between the sites. Nearest to the guest are 5 O at 1.74 to 1.87 Å."}, "B": {"r2SCAN_energy_eV": 0.65, "is": "V between the sites. Nearest to the guest are 5 O at 1.72 to 2.05 Å."}, "C": {"r2SCAN_energy_eV": 0.82, "is": "V 1.0 Å from a site of Zr, with a displaced Zr atom 2.7 Å from it. Nearest to the guest are 4 O at 1.66 to 1.85 Å."}, "D": {"r2SCAN_energy_eV": 1.03, "is": "V between the sites. Nearest to the guest are 5 O at 1.74 to 1.93 Å."}, "E": {"r2SCAN_energy_eV": 1.59, "is": "V between the sites. Nearest to the guest are 5 O at 1.68 to 1.98 Å."}, "F": {"r2SCAN_energy_eV": 1.73, "is": "V between the sites. Nearest to the guest are 4 O at 1.68 to 1.90 Å."}, "G": {"r2SCAN_energy_eV": 1.77, "is": "V between the sites. Nearest to the guest are 4 O at 1.69 to 1.80 Å and 1 O at 2.02 Å."}, "H": {"r2SCAN_energy_eV": 1.87, "is": "V between the sites. Nearest to the guest are 5 O at 1.68 to 1.89 Å."}}, "hops": [{"hop": 1, "between": ["A", "C"], "largest_moves": "V by 2.7 Å and Zr by 1.8 Å", "r2SCAN_energies_along_it_eV": [0.0, 0.63, 1.55, 1.89, 1.98, 1.47, 1.07, 1.05, 0.82]}, {"hop": 2, "between": ["C", "H"], "largest_moves": "V by 1.7 Å, O by 1.3 Å, Zr by 1.3 Å and O by 1.0 Å", "r2SCAN_energies_along_it_eV": [0.82, 0.92, 1.42, 1.84, 1.86, 1.87, 2.22, 2.07, 1.87], "is_the_highest": true}, {"hop": 3, "between": ["F", "H"], "largest_moves": "O by 0.9 Å and V by 0.4 Å", "r2SCAN_energies_along_it_eV": [1.73, 1.83, 2.01, 1.94, 1.87]}, {"hop": 4, "between": ["G", "F"], "largest_moves": "Zr by 0.9 Å and V by 0.8 Å", "r2SCAN_energies_along_it_eV": [1.77, 1.96, 1.85, 1.76, 1.73]}, {"hop": 5, "between": ["G", "C"], "largest_moves": "V by 1.3 Å", "r2SCAN_energies_along_it_eV": [1.77, 1.77, 1.55, 1.45, 1.03, 1.02, 0.82]}, {"hop": 6, "between": ["A", "A"], "largest_moves": "V by 0.9 Å", "r2SCAN_energies_along_it_eV": [0.0, 0.22, 0.49, 0.22, 0.0]}], "a_sequence_of_hops_that_repeats": [1, 2, 3, 4, 5, 1, 6], "at_the_highest_saddle": "Nearest to the guest are 5 O at 1.72 to 1.98 Å."}, "r2SCAN_as_relaxed_by_sites_in_the_supercell_eV": {"96": 2.28, "240": 2.22, "96, for the larger cell's form and saddle": 2.36}, "structures": {"about": "The cells are the host's r²SCAN ones. The atoms are those within 4.5 Å of the guest, in Å from it, as r²SCAN relaxed them. The saddle needn't lie beside the lowest form.", "space_group": "P2_1/c (14)", "conventional_cell_ang": [[5.154, 0.0, 0.0], [0.0, 5.226, 0.0], [-0.872, 0.0, 5.259]], "supercell_ang": [[-3.41, 10.451, -10.518], [3.41, 10.451, 10.518], [14.59, 0.0, 5.259]], "lowest_form": ["V 0.00 0.00 0.00", "O -1.59 -0.70 0.09", "O 0.86 -1.35 -0.74", "O 0.47 -0.50 1.66", "O 0.25 0.96 -1.52", "O -0.15 1.69 0.79", "Zr -1.71 0.64 1.95", "Zr 2.36 0.07 -1.62", "O 2.65 1.48 -0.06", "O -2.59 1.60 0.06", "Zr -0.96 -2.69 -1.11", "Zr 1.70 -2.28 1.21", "O -1.57 -1.12 -2.44", "Zr -1.04 2.79 -1.01", "O -0.12 -3.15 0.86", "O 3.18 -1.04 0.14", "Zr -3.22 0.13 -1.51", "O 1.30 -0.60 -3.31", "O -1.97 1.61 -2.61", "Zr 1.61 3.10 1.19", "Zr -0.48 0.42 -3.69", "O 2.21 1.60 2.57", "O -0.61 1.23 3.49", "O 0.77 3.66 -0.73", "O -2.45 -1.04 2.81", "O 2.66 -1.10 2.81", "Zr 1.19 0.09 3.85", "Zr 3.83 0.47 1.60", "O -2.47 -3.60 -0.01", "O 0.31 -4.04 -1.75", "O 3.14 1.61 -2.71", "O -4.17 -1.46 -0.65", "Zr -3.72 -2.18 1.25"], "highest_saddle": ["V 0.00 0.00 0.00", "O 0.80 -1.27 -0.84", "O -1.51 -0.50 -0.75", "O 0.03 1.51 -0.98", "O -0.24 -0.92 1.68", "O 1.75 0.77 0.49", "O -0.77 1.45 1.58", "Zr -2.42 0.23 1.48", "Zr 0.88 2.72 0.80", "Zr 1.73 0.17 -2.42", "Zr 0.93 -2.77 0.88", "Zr -1.00 -2.22 -2.22", "O 2.65 -1.68 1.11", "O -2.67 -1.72 1.13", "Zr 0.49 0.46 3.44", "O 3.20 -0.59 -1.40", "O -3.37 1.13 0.03", "O 0.44 -1.10 -3.36", "O -0.33 -3.62 -0.77", "Zr 3.76 -0.04 0.52", "O 1.48 2.10 2.81", "O 0.18 1.47 -3.59", "Zr -0.97 3.00 -2.30", "O 2.48 1.97 -2.56", "O -2.65 1.77 -2.55", "O 0.12 4.06 -0.63", "O -0.77 -3.76 1.85", "O 2.15 -0.64 3.68", "Zr -1.91 -2.40 3.03"]}, "warnings_in_any_run_including_those_set_aside": {"cutoff_below_recommended": "The cutoff of 420 eV is below the recommended 500 eV.", "changed_orbitals": "An atom's p, d or f electrons moved to other orbitals or atoms between two SCF runs.", "neb_end_point": "The first end point is at least 0.116 eV higher than another geometry on the same side of the energy maximum, so the barrier from this end point is underestimated.", "lost_moment": "An atom or the cell lost its initial magnetic moment."}, "run_times": ["a first look at one charge, with several r²SCAN relaxations side by side, in our DFT code (97 atoms): 569 s on 16 vCPUs (AMD EPYC).", "a stretch of the search, which is many r²SCAN relaxations and elastic bands, in our DFT code, 4 runs (97 to 241 atoms): 3,153 to 6,484 s each on 16 vCPUs (AMD EPYC).", "r²SCAN single point, in our DFT code, 2 runs (97 atoms): 25 to 31 s each on 16 vCPUs (AMD EPYC).", "r²SCAN single point, at the higher cutoff and on the finer mesh, in our DFT code, 2 runs (241 atoms): 47 to 92 s each on 16 vCPUs (AMD EPYC).", "relaxations in r²SCAN and then in HSE06, in our DFT code (97 atoms): 100 s on 16 vCPUs (AMD EPYC).", "elastic bands in r²SCAN and then in HSE06, with their ends' relaxations, in our DFT code (97 atoms): 879 s on 16 vCPUs (AMD EPYC).", "HSE06 single point, in our DFT code (97 atoms): 69 s on 16 vCPUs (AMD EPYC).", "r²SCAN single points that test a closed shell against spin-polarised states, in our DFT code, 2 runs (97 to 241 atoms): 83 to 328 s each on 16 vCPUs (AMD EPYC).", "r²SCAN and HSE06 single points that test a closed shell against spin-polarised states, in our DFT code (97 atoms): 475 s on 16 vCPUs (AMD EPYC)."]}